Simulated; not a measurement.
{"formula": "SrTcMnP2", "space_group": "I-4m2", "property": "orbital make-up of the electronic states", "method": {"name": "r²SCAN, with Löwdin's projections of the states", "program": "our DFT code", "known_error": "In our tests on 61 crystals, our DFT code and VASP agreed within 0.05 eV on a centre and 1 point on a share nine times in ten, but another choice of orbitals often changes a share by 10 to 60% of itself, and typically moves a centre by 0.1 eV, or by 0.3 for an early metal's d and 0.7 for a metal's p."}, "notes": ["Our DFT code projects the states on free atoms' orbitals, made orthogonal by Löwdin's method, and our own script averages over energy, so counts and shares are approximate.", "A shell's centre is the mean energy of the middle 80% of its filled states, over all its element's atoms, and its marks are the means around their 10% and 90% points. Its count includes its share of the bonds, so a formally empty shell has one too.", "Energies are from the Fermi level, and states are counted down to −12 eV, or −17 for P 3p. A shell may have gaps between its marks, so its centre is a mean and needn't be a level. Weight in a distant band can pull a mark far out, and the centre too.", "Densities of states are of both spins, and are converged to about 5%, except beside narrow peaks and in dips. Those at the Fermi level are averaged over about 0.1 eV, so beside a steep edge they take in its tail.", "The rest of the states lies in shells that aren't named, such as most elements' outer s, or in no orbital, as between the atoms. Most metals' empty p shells aren't projected on, so their neighbours' counts and shares take in part of that weight.", "The empty d shell of Sr is projected on for the shares, and not for the counts.", "The d shell of Sr is wide enough to take in part of the neighbours' states, so its weight at the Fermi level can be too high.", "The remaining notes are on the crystal's structure and ground state.", "r²SCAN can give a metal moments that are too large, or that the real one lacks, and can choose the wrong order."], "structure": {"cell": {"a": 3.909, "c": 12.167}, "sites": [["Sr", "2a", 0, 0, 0], ["Tc", "2c", 0, 0.5, 0.25], ["Mn", "2d", 0, 0.5, 0.75], ["P", "4e", 0, 0, 0.3582]], "relaxed_in": "r²SCAN", "starting_structure": "a calculated one from the Alexandria database"}, "values": {"filled_shells": {"Tc 4d": {"electrons_per_atom": 6.4, "centre_eV": -2.84, "lower_mark_eV": -5.9, "upper_mark_eV": -0.7}, "Mn 3d": {"electrons_per_atom": 5.8, "centre_eV": -3.01, "lower_mark_eV": -5.2, "upper_mark_eV": -1.1}, "P 3p": {"electrons_per_atom": 4.0, "centre_eV": -4.21, "lower_mark_eV": -5.8, "upper_mark_eV": -1.7}}, "states_at_the_fermi_level_per_eV_per_atom": 0.35, "mean_states_per_eV_per_atom_in_ranges_from_the_fermi_level": {"−1.5 to 0 eV": 0.53, "−0.3 to 0 eV": 0.36, "0 to 0.3 eV": 0.5, "0 to 1.5 eV": 0.7}, "shares_at_the_fermi_level_percent": {"Tc 4d": 37, "Mn 3d": 21, "P 3p": 17, "Sr 4d": 13, "the rest": 11}, "states_at_the_fermi_level_per_eV_per_atom_of_its_element": {"Sr 4d": 0.24, "Tc 4d": 0.66, "Mn 3d": 0.38, "P 3p": 0.15}}, "ground_state": {"method": "r²SCAN", "program": "our DFT code", "energy_above_hull_meV_per_atom": 12, "magnetic_order": "ferromagnetic"}, "notes_on_the_results": {"notes": ["Within 1.5 eV of the Fermi level the density of states, per eV and atom and averaged over about 0.1 eV, is highest (1.19) at +1.30 eV. Within 1.5 eV of the Fermi level it is lowest (0.35) at −0.05 eV."]}, "run_times": {"this_property": ["Our DFT code, r²SCAN single point with density of states, 2 runs (5 atoms, 10×10×10 k-mesh, 18×18×18 k-mesh for the density of states, spin-polarised): 60 s to 1.7 min each on 16 vCPUs (Intel Xeon).", "Of these, the runs added for the analysis of the shells (methods run: r²SCAN) used 16 vCPU-minutes.", "Of these, the runs added for the analysis of the Fermi level (methods run: r²SCAN) used 27 vCPU-minutes.", "A calculation may also rest on runs that weren't added for it."]}}